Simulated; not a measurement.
{"formula": "Co4NiIr4", "space_group": "I4/mmm", "property": "plasma frequency and Fermi velocity", "method": {"name": "r²SCAN", "program": "The DFT code and BoltzTraP2 26.3.1", "known_error": "In our tests on 28 metals, its plasma frequencies missed the measured ones by 13% in the median and were mostly too high, most of all in the magnets Fe and FeSn, at 1.7 and 2.6 times the measured."}, "notes": ["BoltzTraP2 interpolated the bands from 4147 irreducible k-points. The sums over the Fermi surface are at 300 K, without spin–orbit coupling. The plasma frequency is Drude's, unscreened. All electrons are taken to have one mean free path λ, which isn't calculated. Correlations that make electrons heavier are left out.", "These are the figures of the magnetic order that is given, and can change much with that order.", "The remaining notes are on the crystal's structure and ground state.", "r²SCAN puts the magnetic metals Cr, Fe and Co too low in energy beside many of their compounds, so one that has been made can seem unstable, most of all where that element is among its competing phases.", "r²SCAN can give a metal moments that are too large, or that the real one lacks, and can choose the wrong order."], "values": {"plasma_frequency_eV": 2.68, "rms_fermi_velocity_1e5_m_per_s": 1.88, "resistivity_times_mean_free_path_1e-16_ohm_m2": 14.2, "lowest_plasma_frequency_eV": 2.63, "highest_plasma_frequency_eV": 2.78, "resistivity_times_mean_free_path_along_best_axis_1e-16_ohm_m2": 12.7, "resistivity_times_mean_free_path_along_worst_axis_1e-16_ohm_m2": 15.1}, "structure": {"cell": {"a": 7.821, "c": 3.654}, "sites": [["Co", "8i", 0.339, 0, 0], ["Ni", "2a", 0, 0, 0], ["Ir", "8h", 0.3348, 0.3348, 0]], "relaxed_in": "r²SCAN", "starting_structure": "a calculated one from the Alexandria database"}, "ground_state": {"method": "r²SCAN", "program": "dft", "energy_above_hull_meV_per_atom": 54, "magnetic_order": "antiferromagnetic"}, "notes_on_the_results": {"notes": ["The plasma frequency is 2.63 eV in the ab plane and 2.78 along c, with a root mean square of 2.68. On their own k-mesh, these sums have 0.96 states per eV and atom at the Fermi level.", "The resistivity times λ is 15.1 × 10⁻¹⁶ Ω m² in the ab plane and 12.7 along c, with a harmonic mean of 14.2."]}, "run_times": {"this_property": ["r²SCAN single point with band energies, 36 runs (18 atoms, 400 k-points, spin-polarised): from 27 s (bands at 105 k-points) to 96 s (bands at 297 k-points) on 16 vCPUs (AMD EPYC), summing to 39 min.", "BoltzTraP2, band interpolation and Boltzmann transport, 5 runs (18 atoms): from 6 s (30 bands, 48 irreducible k-points) to 27 s (32 bands, 1,573 irreducible k-points) on 4 vCPUs (AMD EPYC), summing to 60 s.", "BoltzTraP2, band interpolation and Boltzmann transport (18 atoms, 32 bands, 4,147 irreducible k-points): 1.9 min on 32 vCPUs (AMD EPYC).", "Together these used 12 vCPU-hours."]}}